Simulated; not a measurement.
{"property": "binding of a point defect to a dislocation", "host": "GaP", "host_structure": "zinc-blende", "dislocation": "30° Shockley partial", "burgers_vector": "1/6⟨112⟩, 2.23 Å long", "line": "⟨110⟩", "glide_plane": "{111}", "core": "Ga core", "form": "glide set, with its core atoms paired along the line", "defect": "In in place of P", "series": ["Substitutes for P, and its vacancy, at the 30° Shockley partial (Ga core) in GaP, by defect", "In in place of P at the dislocations of GaP, by dislocation"], "definition": "The defect's energy in the perfect crystal less that at its best place found at the core, each over the same cell without it, so that a positive value means attraction. The defect is defined by the atoms added and removed, and may take any shape. The main value has the Fermi level at the middle of each method's own gap, and on each side the charge that HSE06 makes stable there, among those found. The cores' own bands keep their filling. The guest has left its site and is bonded to P, as when it changes places with a neighbour, both at the core and in the perfect crystal. No start had the guest and that neighbour far apart, which may be lower still.", "cell": "A periodic cell of 576 atoms, 15.4 Å long along the line, has two straight dislocations of opposite sign, joined by a ribbon of intrinsic stacking fault. Each lies 19 Å from the nearest other, and the cell was strained to cancel its mean stress, except along the line. The two cores are chemically unlike, and can carry opposite charges, which shifts each one's electrostatic potential. One dislocation takes the defect.", "method": "Plane-wave PAW DFT in our DFT code, at 0 K, with no vibrations or spin–orbit coupling. Every run has a cutoff of 330 eV (the middle of its fade, and below the program's default for many elements) and Gaussian smearing of 0.01 eV. r²SCAN relaxed the structures, at its own lattice. The values in HSE06 and a dielectric-dependent r²SCAN hybrid (10.7% exact exchange, which is 1/ε∞ in r²SCAN) are single points on those. Each supercell's energy follows our DFT code's search for lower electronic states, magnetic ones included. The reference is a perfect supercell of 576 atoms with the same length along the line. Forces are under 0.02 eV/Å, at the k-point (¼, ¼, ¼). Charged cells have Kumagai and Oba's correction, with r²SCAN's static permittivity (a mean of 11.4), and the two cells are aligned by the potential at the atoms farthest from the cores. A charge counts only where our own test finds its carriers bound to the defect, and not spread through the cell or along a core. A carrier that only a hybrid's own relaxation would trap is missed.", "search": "At the core the learned potential PET-MAD made 68 relaxations, from unlike sites and from random leaps. At each charge of the main search another learned potential relaxed 48 starts. DFT relaxed 57 structures: the lowest of those and some sites picked for their strain or bonding, and at other charges its own lowest and some with a bond opened, and some in which the guest had changed places with a neighbour, on selected bonds only. The perfect crystal was searched likewise, with 19 in DFT, some from such a change of places.", "known_errors": "This kind of calculation missed its small check against measurements. In Si, r²SCAN binds neutral O 44% and neutral B 90% more strongly than measured, and neutral Au 53% more weakly, though measurements average over sites. A weaker check of sites, mostly against images of nitride alloys, passed with 9 of 10: in eight cases in GaN, AlN and diamond (four from one experiment) r²SCAN puts the solute on the observed side of the core, as its size alone would, and in GaN it picks the dislocation that gathers more Al, but not the one that gathers more Mg. Binding energies in other hosts, and the charge levels, are unchecked. In 15 repeats, a cell with 1.8 times the atoms changed r²SCAN's binding by 0.025 eV (3%) on average, and by up to 0.08 eV (20%) for a charged dopant in GaAs. In 5, a longer line changed it by 0.016 eV (1%) on average. In 29 random cases, two searches from different seeds, one twice as wide and neither with exchanges of atoms, gave main values within 0.05 eV in 25. For a vacancy and an interstitial in SiC they differed by 0.6 and 0.7 eV (19 and 66%). In 6 cases the energy at some charge differed by over 0.1 eV, so the other charges and the levels are less sure. On 67 bindings in 14 semiconductors, r²SCAN in VASP differed by 0.024 eV (2%) on average, and at most by 0.18 eV (43%), for Cu in InP. That leaves out five in which VASP ended in another spin state, and those in which it gave no value. In 58 tests of r²SCAN, PBEsol and RPBE on small cells, these settings gave forces within 0.5% of those at 600 eV with the default cores.", "charge": {"at_the_core": 0, "in_the_perfect_crystal": -1}, "binding_energy_eV": {"r²SCAN": 1.14, "HSE06": 1.34, "dielectric-dependent r²SCAN hybrid": 1.21}, "by_charge": {"+3": {"r²SCAN at the core": "3 P + 2 Ga at 2.53–3.15 Å, 1.0 μB, but not stable while the clean core is neutral, so the core itself may hold these carriers", "r²SCAN in the perfect crystal": "4 Ga at 2.65–2.84 Å, 1.0 μB, and metastable, as freeing carriers to a band gains 0.27 eV"}, "+2": {"r²SCAN at the core": "3 P + 2 Ga at 2.53–3.13 Å, 0.0 μB, but not stable while the clean core is neutral, so the core itself may hold these carriers", "r²SCAN in the perfect crystal": "4 Ga at 2.54–2.88 Å, 0.0 μB, and metastable, as freeing carriers to a band gains 0.14 eV"}, "+1": {"r²SCAN at the core": "3 P + 2 Ga at 2.53–3.16 Å, 1.0 μB, but not stable while the clean core is neutral, so the core itself may hold these carriers", "r²SCAN in the perfect crystal": "4 Ga at 2.64 Å, 3.0 μB"}, "0": {"r²SCAN at the core": "3 P + 2 Ga at 2.53–3.13 Å, 0.0 μB", "r²SCAN in the perfect crystal": "3 P + 1 Ga at 2.47–2.80 Å, 0.0 μB", "binding_eV": {"r²SCAN": 1.49, "HSE06": 1.6}}, "−1": {"r²SCAN at the core": "3 P + 1 Ga at 2.53–2.61 Å, 1.0 μB", "r²SCAN in the perfect crystal": "3 P + 1 Ga at 2.51–2.61 Å, 1.0 μB", "binding_eV": {"r²SCAN": 0.62}}, "−2": {"r²SCAN at the core": "1 Ga + 3 P at 2.52–2.59 Å, 0.0 μB", "r²SCAN in the perfect crystal": "1 Ga + 3 P at 2.48–2.54 Å, 0.0 μB"}}, "charge_levels": {"about": "Transitions between the charges that count, in eV above the perfect crystal's valence edge, so with no shallow, hydrogen-like ones. HSE06 has only the charges that r²SCAN makes stable, or nearly so, in or near its gap, at the core or in the crystal. The core's are given only within the window in which the clean core stays neutral, as judged by the clean array's bands and by opening a bond to trap two carriers.", "r²SCAN": {"crystal's_gap": 1.85, "in_the_perfect_crystal": {"+1/0": 0.39, "0/−1": 0.57, "−1/−2": 1.13}, "window": [0.42, 1.47], "at_the_core": {"0/−2": 1.34}, "binding_eV_with_the_Fermi_level_at_the_window's_ends": [1.49]}, "HSE06": {"crystal's_gap": 2.23, "in_the_perfect_crystal": {"+2/+1": 0.09, "+1/0": 0.65, "0/−1": 0.85, "−1/−2": 1.41}, "window": [0.71, 1.96], "at_the_core": {"0/−2": 1.67}, "binding_eV_with_the_Fermi_level_at_the_window's_ends": [1.6]}}, "by_place": {"about": "r²SCAN's binding at each unlike place that it relaxed, with the charge 0 there and in the perfect crystal. In the crystal the guest has changed places with a neighbour, so a place where it has kept its site is omitted, unless that is the best. Where the guest has left its site, x and y are its own, and the volume is that site's.", "columns": ["x from the core's middle (Å)", "y", "the clean site's volume (% over the crystal's)", "nearest atoms", "binding (eV)"], "rows": [[2.9, 0.6, 0.2, "3 P + 2 Ga at 2.53–3.13 Å", 1.49], [-2.7, 0.6, -0.6, "3 P + 2 Ga at 2.52–3.11 Å", 1.34], [0.1, 0.8, 0.2, "2 P + 2 Ga at 2.47–2.90 Å", 1.19], [1.7, -2.6, 0.2, "1 Ga + 3 P at 2.51–2.57 Å", 1.15], [1.6, -2.5, 8.5, "3 P + 1 Ga at 2.51–2.64 Å", 1.14], [0.1, 0.8, -0.6, "2 P + 2 Ga at 2.47–2.92 Å", 1.06], [3.1, 0.7, 8.5, "3 P + 1 Ga at 2.49–2.70 Å", 1.04], [3.3, 0.4, 8.5, "3 P + 1 Ga at 2.48–2.59 Å", 1.0], [-1.6, -2.6, -0.6, "1 Ga + 3 P at 2.50–2.57 Å", 1.0], [-1.4, -2.5, 7.9, "3 P + 1 Ga at 2.51–2.63 Å", 0.95], [0.1, 0.6, 8.5, "2 P + 2 Ga at 2.49–2.68 Å", 0.9], [1.6, -2.5, 5.6, "3 P + 1 Ga at 2.51–2.71 Å", 0.83]]}, "structures_in_r²SCAN": {"about": "Of the main states. Atoms are given in Å from the guest, with z along the line, and at the core y normal to {111}. The crystal's nearest neighbours are 2.36 Å apart. A Löwdin charge depends on its basis, and suits only a comparison of the two places.", "clean_core": {"period_ang": 7.71, "in_7.71_ang_of_line": {"rings_of_3_4_5_or_7_atoms": {"5": 3}, "atoms_without_their_four_usual_neighbours": {"Ga bonded to 1 Ga and 3 P": 2}}, "shortest_and_longest_bonds_ang": {"Ga–P": [2.32, 2.46], "Ga–Ga": [2.48, 2.48]}, "least_and_greatest_bond_angle_deg": [88, 128]}, "at_the_core": {"ang_from_the_core's_middle": 2.9, "side": "the extra half-plane's (compressed)", "clean_site's_Voronoi_volume_percent_over_the_crystal's": 0.2, "clean_site's_neighbours": {"Ga": 4}, "nearest_atoms": "3 P + 2 Ga at 2.53–3.13 Å", "ang_off_its_site": 2.06, "host_atoms_that_moved_over_0.3_bonds": 1, "Lowdin_charge_e": 0.34, "moment_added_to_the_cell_muB": 0.0, "shape": "The guest has left its site and is bonded to P, as when it changes places with a neighbour. The clean site is the one that it has left.", "atoms": ["In 0.00 0.00 0.00", "P 0.49 2.45 0.42", "P -0.98 -0.88 2.18", "P 2.44 -0.89 0.02", "Ga -1.04 -0.97 -2.33", "Ga -2.80 0.22 -1.38", "Ga -0.54 3.19 -1.52", "Ga -1.07 -3.21 1.72", "Ga 0.54 -0.03 -3.81", "P -2.78 2.51 -1.27", "Ga 2.30 -3.26 -0.15", "Ga 0.38 -0.12 3.98", "Ga -0.60 3.17 2.38", "P 0.03 -4.01 -0.25", "Ga 3.64 -0.09 -1.83", "Ga 3.63 -0.09 1.95", "Ga 2.73 3.11 0.30", "Ga -1.14 -3.32 -2.25", "P 0.56 2.33 -3.48"]}, "in_the_perfect_crystal": {"nearest_atoms": "3 P + 1 Ga at 2.51–2.61 Å", "ang_off_its_site": 2.36, "host_atoms_that_moved_over_0.3_bonds": 1, "Lowdin_charge_e": 0.33, "moment_added_to_the_cell_muB": 1.0, "guest's_Hirshfeld_moment_muB": 0.23, "charge_correction_eV": 0.07, "shape": "The guest has left its site and is bonded to P, as when it changes places with a neighbour.", "atoms": ["In 0.00 0.00 0.00", "P 1.19 -0.83 2.04", "P 1.18 -0.82 -2.06", "P -2.38 -0.82 -0.01", "Ga -0.01 2.61 -0.02", "Ga -1.16 3.10 1.96", "Ga 2.29 3.10 -0.02", "Ga -1.15 3.13 -1.99", "Ga 1.13 -3.17 1.94", "Ga 0.00 0.01 3.89", "Ga -2.26 -3.16 -0.01", "Ga 1.13 -3.16 -1.96", "Ga 3.38 0.01 1.94", "Ga -3.39 0.01 1.94", "Ga 0.00 0.02 -3.91", "Ga 3.38 0.01 -1.97", "Ga -3.39 0.02 -1.97"]}}, "run_times": ["r²SCAN relaxation of the host alone in the dipole's cell, with a search for lower electronic states, in our DFT code (576 atoms): 46 s on one H200.", "a search of a defect's sites and shapes, with the learned potential PET-MAD, 2 runs (576 atoms): 190 to 240 s each on 16 vCPUs (Intel Xeon).", "r²SCAN relaxation of the defect in the dipole's cell, with a search for lower electronic states, in our DFT code, 57 runs (576 atoms): 44 to 467 s each on one H100.", "relaxations with a learned potential, and not DFT, 12 runs (576 atoms): 3 to 15 s each on one shared H100.", "r²SCAN relaxation of the host after the guest has left, in the dipole's cell, with a search for lower electronic states, in our DFT code, 6 runs (576 atoms): 43 to 55 s each on one H100.", "HSE06 single point of the defect in the dipole's cell, with a search for lower electronic states, in our DFT code, 5 runs (576 atoms): 88 to 98 s each on one H100.", "HSE06 single point of the host alone in the dipole's cell, with a search for lower electronic states, in our DFT code (576 atoms): 86 s on one H100.", "r²SCAN relaxation of carriers that the clean core traps, in the dipole's cell, with a search for lower electronic states, in our DFT code, 2 runs (576 atoms): 43 to 76 s each on one H100.", "HSE06 single point of carriers that the clean core traps, in the dipole's cell, with a search for lower electronic states, in our DFT code (576 atoms): 87 s on one H100.", "dielectric-dependent r²SCAN hybrid single point of the defect in the dipole's cell, with a search for lower electronic states, in our DFT code (576 atoms): 121 s on one H100.", "dielectric-dependent r²SCAN hybrid single point of the host alone in the dipole's cell, with a search for lower electronic states, in our DFT code (576 atoms): 116 s on one H200.", "r²SCAN relaxation of the host alone in the perfect supercell, with a search for lower electronic states, in our DFT code (576 atoms): 35 s on one H200.", "r²SCAN relaxation of the defect in the perfect supercell, with a search for lower electronic states, in our DFT code, 19 runs (576 atoms): 42 to 548 s each on one H100.", "HSE06 single point of the defect in the perfect supercell, with a search for lower electronic states, in our DFT code, 6 runs (576 atoms): 90 to 145 s each on one H100.", "HSE06 single point of the host alone in the perfect supercell, with a search for lower electronic states, in our DFT code (576 atoms): 79 s on one H200.", "dielectric-dependent r²SCAN hybrid single point of the defect in the perfect supercell, with a search for lower electronic states, in our DFT code (576 atoms): 119 s on one H100.", "dielectric-dependent r²SCAN hybrid single point of the host alone in the perfect supercell, with a search for lower electronic states, in our DFT code (576 atoms): 112 s on one H200."]}